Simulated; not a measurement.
{"formula": "Rb2Tb2ZrS6", "space_group": "C2/m", "property": "refractive index and optical absorption", "method": {"name": "r²SCAN+rVV10 by independent particles, moved to HSE06's gap, without excitons, local fields, phonons or spin–orbit coupling", "program": "our DFT code", "known_error": "We have no test with 4f electrons held in the core, and in our tests on 54 other crystals with direct gaps over 1.2 eV, it missed the refractive index measured below the gap by 3% on average."}, "notes": ["The 4f electrons of Tb are held in the core, so every transition from or to them is missing, and the real crystal can absorb light below these onsets.", "The onsets share the error of HSE06's gap. In our tests on six semiconductors with 4f electrons in the core, HSE06's gap was narrower than the measured one, mostly an edge of absorption, by 0.35 eV on average and by up to 0.6.", "Coordinates of k are in the reciprocal axes of the conventional cell.", "The remaining notes are on the crystal's structure and ground state.", "Tb is calculated as trivalent, with its 4f electrons held in the core, so their moment and levels are left out. Its PAW file is pslibrary's, regenerated with an added f projector that was set by agreement with VASP.", "The gap in r²SCAN+rVV10 is usually too narrow, but the 4f levels that are left out, above all Pr's and Tb's, can really lie inside a wide gap, and make the real one narrower still."], "structure": {"cell": {"a": 6.813, "b": 11.721, "c": 8.09, "beta": 106.73}, "sites": [["Rb", "4g", 0, 0.1705, 0], ["Tb", "4h", 0, 0.3336, 0.5], ["Zr", "2c", 0, 0, 0.5], ["S", "4i", 0.2506, 0, 0.3123], ["S", "8j", 0.2231, 0.1581, 0.6886]], "relaxed_in": "r²SCAN+rVV10", "starting_structure": "a calculated one from the Alexandria database"}, "values": {"refractive_index_at_long_wavelengths": 2.23, "electronic_permittivity": 4.98, "refractive_index_at_589_nm": 2.38, "refractive_index_at_589_nm_by_polarisation": {"perpendicular to the ab plane": 2.22, "along a": 2.44, "along b": 2.45}, "birefringence_at_long_wavelengths": 0.166, "birefringence_at_589_nm": 0.227, "abbe_number": 10, "onset_of_direct_absorption_at_1_per_μm_eV": 3.44, "onset_above_band_gap_eV": 0.65, "onset_of_direct_absorption_at_10_per_μm_eV": 3.56, "direct_absorption_at_589_nm_per_μm": 0, "efficiency_of_an_ideal_solar_cell_0.5_μm_thick_by_direct_absorption_percent": 1.4}, "ground_state": {"method": "r²SCAN+rVV10", "program": "our DFT code", "energy_above_hull_meV_per_atom": 0, "magnetic_order_without_4f_moments": "none"}, "notes_on_the_results": {"notes": ["Every transition is moved up by 0.62 eV, which makes the least direct gap 3.11 eV, as in HSE06. The band gap in HSE06 is 2.80 eV, and without phonons nothing is absorbed between the two.", "The transition across r²SCAN+rVV10's least direct gap, at the zone-boundary point k = (0, 1, 0), is forbidden or nearly so: its Kane energy 2|p|²/m is under 0.01 eV. The first transition at that point whose mean Kane energy is 1 eV or more lies 0.43 eV higher.", "Direct absorption that is under 1 per μm, but can still matter in a thick piece, begins at the least direct gap of 3.11 eV.", "The polarisations' onsets lie close together: their spread, from where one reaches 1 per μm to where all do, is 0.04 eV.", "Up to 10 eV, the mean ε₂, smoothed by 0.1 eV, has peaks of 9.6 at 3.8 eV, 4.4 at 5.0 eV and 6.9 at 7.1 eV.", "Sunlight (AM1.5G) offers 3.1 mA/cm² above the band gap of 2.80 eV, of which a film 500 nm thick on a mirror, with no reflection at its front, absorbs 0.6 by direct transitions. With only the radiative loss of a perfect absorber with that gap, a film's efficiency would be 1.4%. With so indirect a gap a real film also absorbs with a phonon's help, as silicon does, and could be far more efficient."]}, "run_times": {"this_property": ["Our DFT code, HSE06 single point with band energies (11 atoms, 30 k-points, bands at 4 k-points): 3.2 min on 16 vCPUs (Intel Xeon).", "Our DFT code, r²SCAN+rVV10 single point with independent-particle optics (11 atoms, 63 k-points, 115 bands, k·p interpolation between the k-points): 1.7 min on 4 vCPUs (Intel Xeon).", "Our DFT code, r²SCAN+rVV10 single point with independent-particle optics (11 atoms, 63 k-points, 1 k-point for the optics, 36 empty bands): 43 s on 4 vCPUs (Intel Xeon).", "Together these used 61 vCPU-minutes."]}}